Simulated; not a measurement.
{"material": "PtSeS on PbFI", "family": "stacked monolayers of unlike semiconductors", "design": {"first": "PbFI", "second": "PtSeS"}, "what": "The band offsets of one monolayer on another. The barrier for an electron is the second sheet's conduction edge less the first's, and for a hole the first's valence edge less the second's. Where a sheet's two faces are of different elements, the one named last faces the other sheet. A polar sheet's free structure may be given either way up. No sheet's stability was tested. Structures are Cartesian, in Å.", "method": "The programs are VASP 6.6.1 (our patched build r9) and our DFT code, both without spin polarisation. Each free sheet is relaxed in r²SCAN+rVV10 in VASP, within its structure type, after a rough relaxation in PBEsol. Its band edges against the vacuum are from HSE06 in VASP, plus a shift by spin–orbit coupling. Its r²SCAN edges, which are given for comparison, are also VASP's, without the coupling. For PbFI, the spin–orbit shift is the difference between HSE06's bands with and without the coupling, in our DFT code. That sheet's bands are then interpolated onto a finer k-mesh, with the help of r²SCAN's bands with the coupling, also from our DFT code. For PtSeS, the spin–orbit shift is from r²SCAN in VASP. The rise in the vacuum level across PtSeS is from HSE06 in VASP, without the coupling. A slightly strained common cell gives the spacing, the binding and the dipole that joining makes, which is added to the offsets. The stack is relaxed in r²SCAN+rVV10 in VASP, with no dipole correction. Its binding and dipole are from single points in r²SCAN+rVV10 in our DFT code, with a dipole correction and without spin–orbit coupling. The common cell stands for a twisted or incommensurate stack, on which the spacing and binding depend. The sheets' mixing of states and screening of each other are left out, as are excitons, and an alloy is one ordered cell. The check against measurements used only VASP, with spin–orbit shifts from r²SCAN, so the steps in our DFT code are untested against measurement.", "check_against_measurements": {"summary": "No barrier for electrons was scored against a measurement in this family. Five between dichalcogenides of Mo, W or Pt were missed by 0.07 eV on average (Baranowski 2017, Li 2021, Catanzaro 2023, Zhao 2024, Zhang 2025). The one that was found for another sheet, from MoS₂ into BN, is converted from two measurements for holes that disagree (Xing 2020, Huberich 2026), and the calculation is 1.3 eV under their mean. The barrier for holes failed its check, mostly through doubtful measurements that it missed by up to 2.8 eV, as from WSe₂ into SnS₂ (Zribi 2019). It was 0.4 to 0.5 eV too small into BN from three dichalcogenides (Ulstrup 2019, Sushko 2020, Magorrian 2022), and 0.4 too large from MoSe₂ into PbI₂ (Xiao 2020). From WS₂ into GaS it is 0.97 eV, against 0.58 for stoichiometric GaS and 0.92 for a sulphur-poor film (Lu 2021). The least change below is a guess from those misses. No binding energy was checked.", "properties": {"barrier for electrons": {"bar": "unchecked", "least_change_taken_as_resolved": "0.6 eV"}}, "failed": {"barrier for holes": "an error in a change of 1.12 eV, against a bar of 0.35 and 1.07 for predicting no change, mostly through three doubtful measurements among nine"}}, "caution": "Some of these results are doubtful; see the notes after them.", "first": {"name": "PbFI", "formula": "PbIF", "structure_type": "square, like PbFCl", "edges_against_the_facing_vacuum_eV": {"r2SCAN": {"valence": -6.856, "conduction": -4.096}, "HSE06": {"valence": -7.173, "conduction": -3.957}, "HSE06_with_spin_orbit_shift": {"valence": -6.851, "conduction": -4.159}}, "edges_in_this_cell's_zone": ["0.31 Å⁻¹ from Γ", "Γ"], "gap_eV": 2.692, "least_direct_gap_eV": 3.078, "vacuum_rise_from_far_to_facing_side_eV": 0.0, "before_relaxing": {"symbols": ["I", "Pb", "F", "F", "Pb", "I"], "cell": [[3.944, 0.0, 0.0], [0.0, 3.944, 0.0], [0.0, 0.0, 20.2392]], "positions": [[0.0, 1.972, 7.0], [1.972, 0.0, 8.89], [0.0, 0.0, 10.1196], [1.972, 1.972, 10.1196], [0.0, 1.972, 11.3492], [1.972, 0.0, 13.2392]]}, "relaxed": {"symbols": ["I", "Pb", "F", "F", "Pb", "I"], "cell": [[4.173174, 0.0, 0.0], [0.0, 4.173174, 0.0], [0.0, 0.0, 20.123695]], "positions": [[0.0, 2.086587, 7.0], [2.086587, 0.0, 8.608933], [0.0, 0.0, 10.061847], [2.086587, 2.086587, 10.061847], [0.0, 2.086587, 11.514761], [2.086587, 0.0, 13.123695]]}}, "second": {"name": "PtSeS", "formula": "PtSeS", "structure_type": "octahedra, like CdI₂", "edges_against_the_facing_vacuum_eV": {"r2SCAN": {"valence": -6.623, "conduction": -4.838}, "HSE06": {"valence": -6.923, "conduction": -4.655}, "HSE06_with_spin_orbit_shift": {"valence": -6.786, "conduction": -4.675}}, "edges_in_this_cell's_zone": ["Γ", "0.45 Å⁻¹ from Γ"], "gap_eV": 2.111, "least_direct_gap_eV": 2.29, "vacuum_rise_from_far_to_facing_side_eV": 0.744, "before_relaxing": {"symbols": ["S", "Pt", "Se"], "cell": [[3.4463, 0.0, 0.0], [-1.72315, 2.984583, 0.0], [0.0, 0.0, 16.970596]], "positions": [[-0.0, 1.989722, 7.0], [0.0, 0.0, 8.359818], [1.72315, 0.994861, 9.970596]]}, "relaxed": {"symbols": ["S", "Pt", "Se"], "cell": [[3.606292, 0.0, 0.0], [-1.803146, 3.12314, 0.0], [0.0, 0.0, 16.576884]], "positions": [[-0.0, 2.082093, 7.0], [-0.0, 0.0, 8.224162], [1.803146, 1.041047, 9.576884]]}}, "alignment": "type I, with both carriers lowest in PtSeS", "barriers_from_first_into_second_eV": {"electron": -0.367, "hole": -0.214}, "stack": {"principal_strains": [[0.002, -0.0168], [0.0177, -0.002]], "spacing_A": 3.516, "rigid_binding_meV_per_A2": 11.86, "rise_of_second_sheet_by_the_dipole_eV": 0.149, "before_relaxing": {"symbols": ["I", "Pb", "F", "F", "Pb", "I", "I", "Pb", "F", "F", "Pb", "I", "I", "Pb", "F", "F", "Pb", "I", "I", "Pb", "F", "F", "Pb", "I", "I", "Pb", "F", "F", "Pb", "I", "I", "Pb", "F", "F", "Pb", "I", "I", "Pb", "F", "F", "Pb", "I", "I", "Pb", "F", "F", "Pb", "I", "I", "Pb", "F", "F", "Pb", "I", "I", "Pb", "F", "F", "Pb", "I", "S", "Pt", "Se", "S", "Pt", "Se", "S", "Pt", "Se", "S", "Pt", "Se", "S", "Pt", "Se", "S", "Pt", "Se", "S", "Pt", "Se", "S", "Pt", "Se", "S", "Pt", "Se", "S", "Pt", "Se", "S", "Pt", "Se", "S", "Pt", "Se", "S", "Pt", "Se", "S", "Pt", "Se", "S", "Pt", "Se"], "cell": [[13.100062, 0.0, 0.0], [0.248191, 13.09771, 0.0], [0.0, 0.0, 26.237579]], "positions": [[6.10599, 11.133054, 7.0], [3.461159, 9.823283, 8.608933], [4.153391, 11.787939, 10.061847], [5.413759, 9.168397, 10.061847], [6.10599, 11.133054, 11.514761], [3.461159, 9.823283, 13.123695], [10.01119, 9.823283, 7.0], [7.366358, 8.513512, 8.608933], [8.05859, 10.478168, 10.061847], [9.318958, 7.858626, 10.061847], [10.01119, 9.823283, 11.514761], [7.366358, 8.513512, 13.123695], [0.816327, 8.513512, 7.0], [11.271558, 7.203741, 8.608933], [11.963789, 9.168397, 10.061847], [0.124096, 6.548855, 10.061847], [0.816327, 8.513512, 11.514761], [11.271558, 7.203741, 13.123695], [4.721527, 7.203741, 7.0], [2.076695, 5.89397, 8.608933], [2.768927, 7.858626, 10.061847], [4.029295, 5.239084, 10.061847], [4.721527, 7.203741, 11.514761], [2.076695, 5.89397, 13.123695], [8.626726, 5.89397, 7.0], [5.981895, 4.584199, 8.608933], [6.674126, 6.548855, 10.061847], [7.934494, 3.929313, 10.061847], [8.626726, 5.89397, 11.514761], [5.981895, 4.584199, 13.123695], [12.531926, 4.584199, 7.0], [9.887094, 3.274428, 8.608933], [10.579326, 5.239084, 10.061847], [11.839694, 2.619542, 10.061847], [12.531926, 4.584199, 11.514761], [9.887094, 3.274428, 13.123695], [3.337063, 3.274428, 7.0], [0.692232, 1.964657, 8.608933], [1.384464, 3.929313, 10.061847], [2.644831, 1.309771, 10.061847], [3.337063, 3.274428, 11.514761], [0.692232, 1.964657, 13.123695], [7.242263, 1.964657, 7.0], [4.597431, 0.654886, 8.608933], [5.289663, 2.619542, 10.061847], [6.550031, 0.0, 10.061847], [7.242263, 1.964657, 11.514761], [4.597431, 0.654886, 13.123695], [11.147462, 0.654886, 7.0], [8.750822, 12.442825, 8.608933], [9.194862, 1.309771, 10.061847], [10.703422, 11.787939, 10.061847], [11.147462, 0.654886, 11.514761], [8.750822, 12.442825, 13.123695], [2.200791, 12.442825, 7.0], [12.656021, 11.133054, 8.608933], [0.0, 0.0, 10.061847], [1.508559, 10.478168, 10.061847], [2.200791, 12.442825, 11.514761], [12.656021, 11.133054, 13.123695], [11.235592, 8.319687, 16.660695], [12.718731, 9.774988, 17.884857], [10.691974, 10.357108, 19.237579], [10.29607, 4.826964, 16.660695], [11.779209, 6.282265, 17.884857], [9.752453, 6.864385, 19.237579], [9.356549, 1.334241, 16.660695], [10.839688, 2.789542, 17.884857], [8.812931, 3.371662, 19.237579], [8.665218, 10.939229, 16.660695], [10.148357, 12.39453, 17.884857], [8.1216, 12.97665, 19.237579], [7.725696, 7.446506, 16.660695], [9.208835, 8.901807, 17.884857], [7.182078, 9.483927, 19.237579], [6.786175, 3.953783, 16.660695], [8.269314, 5.409084, 17.884857], [6.242557, 5.991204, 19.237579], [5.846653, 0.46106, 16.660695], [7.329792, 1.916361, 17.884857], [5.303035, 2.498482, 19.237579], [5.155322, 10.066048, 16.660695], [6.638461, 11.521349, 17.884857], [4.611704, 12.103469, 19.237579], [4.2158, 6.573325, 16.660695], [5.698939, 8.028626, 17.884857], [3.672183, 8.610746, 19.237579], [3.276279, 3.080603, 16.660695], [4.759418, 4.535903, 17.884857], [2.732661, 5.118024, 19.237579], [2.584948, 12.68559, 16.660695], [3.819896, 1.043181, 17.884857], [1.793139, 1.625301, 19.237579], [1.645426, 9.192867, 16.660695], [3.128565, 10.648168, 17.884857], [1.101809, 11.230289, 19.237579], [0.705905, 5.700145, 16.660695], [2.189044, 7.155446, 17.884857], [13.262348, 7.737566, 19.237579], [12.866444, 2.207422, 16.660695], [1.249522, 3.662723, 17.884857], [12.322827, 4.244843, 19.237579], [12.175114, 11.812409, 16.660695], [0.31, 0.17, 17.884857], [11.383305, 0.75212, 19.237579]]}, "relaxed": {"symbols": ["I", "Pb", "F", "F", "Pb", "I", "I", "Pb", "F", "F", "Pb", "I", "I", "Pb", "F", "F", "Pb", "I", "I", "Pb", "F", "F", "Pb", "I", "I", "Pb", "F", "F", "Pb", "I", "I", "Pb", "F", "F", "Pb", "I", "I", "Pb", "F", "F", "Pb", "I", "I", "Pb", "F", "F", "Pb", "I", "I", "Pb", "F", "F", "Pb", "I", "I", "Pb", "F", "F", "Pb", "I", "S", "Pt", "Se", "S", "Pt", "Se", "S", "Pt", "Se", "S", "Pt", "Se", "S", "Pt", "Se", "S", "Pt", "Se", "S", "Pt", "Se", "S", "Pt", "Se", "S", "Pt", "Se", "S", "Pt", "Se", "S", "Pt", "Se", "S", "Pt", "Se", "S", "Pt", "Se", "S", "Pt", "Se", "S", "Pt", "Se"], "cell": [[13.100062, 0.0, 0.0], [0.248191, 13.09771, 0.0], [0.0, 0.0, 26.228254]], "positions": [[6.106972, 11.1335, 7.000058], [3.461832, 9.823771, 8.62288], [4.153974, 11.787959, 10.076035], [5.414928, 9.171615, 10.083813], [6.104238, 11.130625, 11.546237], [3.45906, 9.824806, 13.165306], [10.011803, 9.823733, 7.000367], [7.365599, 8.513736, 8.622491], [8.060913, 10.479663, 10.077217], [9.319666, 7.859296, 10.08635], [10.010834, 9.824232, 11.542871], [7.363515, 8.530528, 13.154726], [0.816496, 8.51405, 7.000111], [11.273125, 7.204508, 8.621959], [11.962479, 9.167698, 10.076839], [0.123766, 6.546629, 10.084226], [0.820637, 8.51672, 11.545316], [11.271612, 7.186817, 13.152394], [4.722462, 7.20413, 7.0], [2.07769, 5.89417, 8.622978], [2.769563, 7.85962, 10.075563], [4.030009, 5.241422, 10.082196], [4.718786, 7.201543, 11.546564], [2.087103, 5.895589, 13.160974], [8.627468, 5.894431, 7.000331], [5.981511, 4.584729, 8.623276], [6.676328, 6.549857, 10.076756], [7.936506, 3.93047, 10.08616], [8.627825, 5.893598, 11.543761], [5.972133, 4.596018, 13.149184], [12.53207, 4.584562, 7.000178], [9.8878, 3.275024, 8.621183], [10.578803, 5.23838, 10.077693], [11.838402, 2.618517, 10.086033], [12.533425, 4.587538, 11.544275], [9.885696, 3.268831, 13.165957], [3.337763, 3.274867, 7.000037], [0.693564, 1.964841, 8.623333], [1.384835, 3.930801, 10.07608], [2.645635, 1.309673, 10.081867], [3.337041, 3.273994, 11.546364], [0.707063, 1.960107, 13.146958], [7.243131, 1.965144, 7.0002], [4.597691, 0.6556, 8.623207], [5.290927, 2.619573, 10.076281], [6.552092, 0.002421, 10.084874], [7.242871, 1.963087, 11.545208], [4.586428, 0.658509, 13.156655], [11.147897, 0.655304, 7.000297], [8.750484, 12.443073, 8.621345], [9.19597, 1.310249, 10.078266], [10.702773, 11.788363, 10.086397], [11.146638, 0.657213, 11.543206], [8.751008, 12.452931, 13.165873], [2.201161, 12.443383, 7.000081], [12.657711, 11.133597, 8.623018], [-0.000523, 0.000722, 10.076327], [1.509315, 10.476188, 10.082881], [2.204514, 12.444606, 11.545911], [12.66421, 11.118134, 13.141354], [11.22513, 8.320823, 16.679994], [12.717294, 9.777069, 17.88543], [10.69893, 10.367373, 19.221247], [10.287397, 4.822093, 16.675076], [11.776219, 6.283787, 17.884063], [9.761702, 6.874093, 19.224458], [9.348369, 1.324995, 16.671954], [10.836529, 2.788601, 17.886387], [8.821813, 3.378152, 19.228254], [8.657574, 10.92343, 16.672949], [10.144413, 12.394651, 17.88568], [8.127637, 12.982776, 19.223555], [7.719079, 7.423834, 16.680236], [9.205818, 8.899721, 17.885897], [7.188322, 9.490988, 19.218873], [6.786651, 3.938301, 16.681484], [8.269865, 5.40484, 17.89104], [6.248126, 5.998329, 19.21705], [5.846535, 0.450592, 16.673275], [7.330438, 1.913558, 17.887982], [5.30787, 2.506922, 19.212574], [5.151448, 10.056508, 16.664725], [6.637444, 11.518693, 17.880849], [4.617814, 12.113014, 19.20981], [4.209353, 6.566597, 16.659389], [5.698654, 8.025464, 17.878013], [3.679834, 8.619878, 19.209887], [3.267648, 3.071582, 16.656776], [4.758609, 4.534588, 17.873442], [2.742317, 5.128201, 19.209269], [2.573211, 12.673594, 16.657551], [3.81868, 1.041607, 17.869546], [1.807433, 1.636412, 19.212814], [1.629432, 9.183272, 16.662157], [3.127907, 10.646321, 17.870245], [1.117958, 11.24048, 19.216794], [0.68545, 5.690626, 16.671602], [2.186787, 7.154993, 17.872218], [0.17611, 7.748402, 19.2163], [12.843804, 2.197922, 16.680666], [1.24635, 3.661855, 17.875637], [12.333897, 4.255748, 19.217244], [12.159004, 11.810576, 16.685157], [0.308925, 0.169479, 17.883395], [11.391832, 0.761804, 19.22021]]}}, "notes_on_the_results": {"warnings": ["One barrier is too near zero for this method to settle the type of alignment.", "PbFI isn't polar when free, but distorts in the stack. By our DFT code's single point on that sheet alone, the vacuum level then falls by 0.05 eV across it (3% of the smaller gap), from the first sheet's side to the second's. The dipole and the barriers leave that step out. It may be an artefact of relaxing a polar stack with no dipole correction."]}, "run_times": ["HSE06 bands of a free sheet in our DFT code, on 12×12 k-points (6 atoms): 50 s on 16 vCPUs (AMD EPYC).", "HSE06 bands of a free sheet with spin–orbit coupling in our DFT code, on 12×12 k-points (6 atoms): 5,433 s on 16 vCPUs (Intel Xeon).", "r²SCAN bands of a free sheet with spin–orbit coupling in our DFT code, on 24×24 k-points (6 atoms): 59 s on 16 vCPUs (Intel Xeon).", "single point in r²SCAN+rVV10, in our DFT code, 3 runs (45 to 105 atoms): 40 to 326 s each on 16 vCPUs (AMD EPYC, Intel Xeon)."]}